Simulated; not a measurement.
{"material": "amorphous In₇₈Ga₂₂ oxide", "nominal_atomic_percent": {"Ga": 8.8, "In": 31.2, "O": 60.0}, "how_its_cells_were_made": "The learned potential PET-MAD-S 1.6 cooled 6 melts of about 100 atoms (starting temperature 3300 to 4200 K) at 72 to 680 K/ps, with its pressure corrected to DFT's, to 45% of their starting temperature, and then to 300 K in a few ps. VASP, in r²SCAN+rVV10 without spin, then relaxed each glass's atoms and volume at 0 K. Springs kept the hot anions from pairing. So fast a quench leaves more disorder than a real glass has, and the composition may really crystallise or unmix.", "cell": "Number 6 of 6. One cell's values scatter about the glass's.", "atoms_in_the_cell": {"Ga": 9, "In": 31, "O": 60}, "structure": {"method": "A learned potential's quench, last relaxed in r²SCAN+rVV10 by our DFT code.", "cubic_cell_side_angstrom": 10.837, "positions_angstrom": {"Ga": [[8.72, 6.01, 3.38], [1.58, 0.82, 7.76], [10.53, 3.91, 10.42], [2.22, 3.5, 8.53], [1.06, 1.43, 1.56], [6.84, 3.64, 2.44], [4.24, 3.63, 3.48], [4.39, 1.08, 9.59], [8.38, 6.12, 8.34]], "In": [[4.56, 8.34, 5.07], [4.86, 2.23, 6.57], [10.32, 5.38, 6.1], [2.88, 5.69, 6.23], [1.68, 9.69, 10.83], [10.42, 7.13, 0.66], [6.83, 9.05, 10.09], [10.29, 0.09, 5.03], [2.11, 6.61, 9.67], [4.21, 6.87, 1.33], [9.66, 2.81, 3.04], [9.59, 10.2, 1.77], [7.11, 0.46, 4.09], [3.76, 0.84, 2.88], [6.74, 8.56, 2.51], [1.47, 8.58, 6.48], [9.76, 1.09, 9.32], [7.41, 3.31, 9.03], [4.03, 9.4, 8.13], [6.38, 0.94, 0.99], [8.19, 2.93, 6.18], [0.86, 7.74, 3.49], [8.29, 8.25, 5.34], [7.19, 10.75, 7.24], [1.58, 4.42, 2.6], [5.04, 6.2, 8.42], [6.57, 5.47, 5.54], [7.6, 6.0, 0.39], [4.47, 3.81, 0.25], [1.79, 2.81, 5.25], [9.85, 8.78, 8.37]], "O": [[0.29, 8.85, 1.74], [3.36, 9.63, 6.19], [0.67, 9.37, 4.7], [6.32, 3.77, 7.02], [4.02, 2.02, 4.64], [8.52, 4.66, 5.05], [0.84, 1.19, 6.03], [2.47, 0.22, 1.39], [8.66, 7.2, 1.83], [6.16, 7.59, 0.69], [6.4, 9.43, 5.52], [8.96, 1.66, 4.73], [10.57, 0.88, 2.82], [5.21, 0.53, 7.94], [2.88, 2.17, 7.25], [8.56, 4.48, 2.37], [0.2, 3.94, 4.17], [4.89, 6.52, 6.18], [4.73, 7.97, 3.05], [0.61, 10.05, 7.85], [8.31, 1.73, 7.87], [4.08, 5.78, 10.29], [0.48, 8.09, 9.86], [0.32, 3.17, 1.23], [9.96, 6.87, 4.44], [8.46, 7.58, 9.53], [5.62, 10.65, 2.78], [0.7, 2.12, 8.8], [3.29, 2.56, 9.95], [10.82, 0.29, 0.16], [3.68, 4.64, 7.88], [5.95, 4.13, 3.99], [7.19, 6.94, 4.0], [7.63, 1.92, 2.4], [9.13, 4.52, 7.77], [1.24, 4.42, 6.74], [9.02, 9.84, 6.45], [4.93, 2.46, 2.0], [6.62, 1.41, 5.79], [2.34, 7.27, 4.96], [2.88, 8.02, 0.23], [6.87, 5.37, 9.25], [5.24, 10.55, 10.57], [0.96, 6.27, 2.0], [8.42, 9.68, 3.57], [5.64, 8.25, 8.57], [5.95, 2.32, 10.18], [2.85, 7.45, 7.91], [7.72, 6.82, 6.78], [9.57, 5.47, 10.57], [6.22, 4.66, 1.07], [10.66, 7.27, 7.11], [2.95, 4.45, 4.52], [7.69, 10.02, 0.98], [2.14, 2.33, 2.92], [1.28, 4.68, 9.72], [8.36, 10.23, 9.05], [2.8, 10.75, 9.15], [3.59, 4.83, 1.99], [9.03, 2.79, 10.3]]}}, "density": {"method": "The volume that VASP's r²SCAN+rVV10 gave after the learned potential's quench.", "known_error": "It was 4% from the measured density (root mean square) in 45 oxide glasses and dense films.", "g_per_cm3": 6.72}, "thermal_conductivity": {"method": "Calculated by the harmonic theory of Allen and Feldman, in r²SCAN+rVV10 without spin, by our plane-wave PAW DFT code. That relaxed the cell's atoms again at its volume, to 0.003 eV/Å, and found its force constants by perturbation theory, at 500 eV and Γ. They were interpolated to 4×4×4 wavevectors, with the long-ranged forces of the Born charges. A mode's diffusivity sums its couplings to the others by the heat flux, and we gave that sum's delta function a Gaussian's standard deviation of 1 meV, which is four spacings of the lower half of the modes. The modes have Bose–Einstein statistics, and the structure is frozen at every temperature. Anharmonicity, the long free paths of sound waves, any electrons' heat and a film's interfaces are left out.", "known_error": "It usually reads low, and it failed its check on films. For about 55 bulk oxide glasses at room temperature, it gave a median 0.8 of the measured value, and 0.65 to 1.1 for eight in ten. About a quarter of those were measured as diffusivities, which we multiplied by our own heat capacities. For 19 oxide and nitride films the median was 0.8 too, but that range was 0.5 to 1.6, and it predicted the changes between one laboratory's films no better than assuming none. In–Zn and In–Ga–Zn oxides read 0.45 to 0.75, and no oxide of Hf or Zr could be checked. Other temperatures are nearly unchecked, and the cold values can be much lower still, as Si₃N₄'s was at 100 K.", "at_300_k_w_per_m_k": 0.871, "along_x_y_and_z_at_300_k_w_per_m_k": [0.84, 0.918, 0.855], "by_temperature_w_per_m_k": {"100 K": 0.482, "150 K": 0.638, "200 K": 0.746, "250 K": 0.82, "300 K": 0.871, "400 K": 0.932, "500 K": 0.964, "600 K": 0.983}}, "dielectric_response": {"method": "Perturbation theory in r²SCAN+rVV10 by our DFT code, on a shifted 2×2×2 mesh, with the ions' part from the harmonic modes at Γ. One soft mode can dominate that part in a cell.", "known_error": "These weren't themselves checked against measurements. In 356 oxide cells both constants were a median 2% above those of a method in VASP, whose static constant erred by about 25% against measured oxides. That one was 1.6 to 1.8 times too high for five of nine films with much La or Zr, and only 0.4 to 0.6 of the four highest measured constants, those of Nb₂O₅, SrTa₂O₆, LaLuO₃ and a bismuth borate.", "electronic_dielectric_constant": 4.4, "static_dielectric_constant": 15.9, "mean_born_charges_e": {"Ga": 3.07, "In": 3.28, "O": -2.15}}, "notes_on_the_results": {"remarks": ["2 of the 6 melts showed Bragg peaks at first, and ended amorphous only when cooled again, faster."]}, "run_times": ["r²SCAN+rVV10 relaxation, perturbation theory with a field and Allen–Feldman sums in our DFT code (100 atoms): 635 s on 16 vCPUs (AMD EPYC)."]}